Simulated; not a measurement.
{"what": "Modifying a surface, as before an etch: OH replaced by Cl, on AlN(10-10), with one OH on each top Al and one H on each top N", "coverage": "6 exchanges in the cell, which is 6.5 per nm², or 1 for each (1×1) cell of the unreconstructed face", "series": "The coverage changes, through 1, 2, 4 and 6 in the cell.", "method": "Plane-wave PAW DFT in our DFT code, with a smooth cutoff centred on 570 eV, a Γ-centred 2×2 mesh, a dipole correction, and Gaussian smearing of 0.02 eV, extrapolated to zero. Slabs and gases were relaxed in r²SCAN+rVV10. RPBE, rev-vdW-DF2 and HSE06 are single points on the r²SCAN+rVV10 structures and lattice, and of those only rev-vdW-DF2 has dispersion. The cell keeps the untreated lattice, so a modified layer can be strained. Energies have no zero-point, thermal or spin–orbit terms, and none is a barrier. Each slab's energy had a search for lower electronic states, spin-polarised ones included (a lighter one in HSE06). Each gas is the lowest of a few shapes, in each functional's own lowest spin, which needn't be the measured ground state.", "starting_surface": "Al₄₈H₂₄N₄₈O₁₂, over 92.6 Å². The slab was cut from the bulk crystal, with 4 bilayers and the same ending on its back. That and the lowest 2 bilayers are held. The best arrangements from annealing with the learned potential PET-MAD-S were at most 0.01 eV lower in DFT.", "search": "Basin hopping with short anneals, on the learned potentials PET-MAD-XS and PET-MAD-S (1.6), which have no spin, tried 15,168 structures, with the added atoms on the surface, in its bonds and beneath it. The lowest structures from other starting surfaces, at a lower coverage (repeated at other sites) and with other added elements were also tried here, first on a learned potential. The surface's own atoms could move, but none was added or lost beyond the exchange, which fixes only the net composition. A structure didn't count if a molecule had come off (but for a hydride that hydrogen bonds hold), if two like added atoms had bonded, if one lay among the held atoms, or if it stood over 6 Å above the starting top. DFT calculated 6 of them and relaxed 3, with PET-MAD-S choosing the optimiser's steps. The lowest in this cell needn't be the real surface's form, nor one that it can reach.", "known_errors": "This surface's values haven't been checked against measurements. On elemental metals, r²SCAN+rVV10 overbound 14 measured adatoms by a mean 12% of their bonds (0.41 eV), and RPBE erred by 5%. Against nine measured enthalpies of reactions among main-group gases, the bare electronic energies were off by a mean 2% (0.16 eV) in r²SCAN+rVV10, 8% in RPBE, 5% in rev-vdW-DF2 and 2% in HSE06. Against four of tungsten's fluorides, which also lack spin–orbit coupling, r²SCAN+rVV10 overbound by a mean 7% (0.9 eV). Removal energies haven't been checked against measurements, and aren't etch rates. They can jump by several eV between coverages, with how well the hole heals. Of about 1,600 whose remaining atoms another calculation also reached, a fifth were over 10% lower with the rest in its lowest known form. RPBE's removal energies can be far below the others'. In one test each on Si, TiN and HfO₂, relaxing the slabs in RPBE at its own volume raised them by 1, 5 and 19% (up to 0.65 eV), which closed under a fifth of that difference. A second search, twice as hard and from another seed, ended over 0.05 eV a cell above or below the first in 3 of 78 plain overlayers, and in 33 of 76 rebuilt layers. Those 33 differed by a median 3% of the mean reaction energy (0.04 eV), and four by over 10%. On the same structures and one k-point, VASP differed from our DFT code by a mean 0.7% in both 173 reaction energies (0.01 eV) and 100 removal energies (0.03 eV).", "lowest_structure_in_r²SCAN+rVV10": "The added atoms lie on the surface, and break none of its back bonds.", "reaction_energies_eV (negative is downhill)": [{"reaction": "OH(surface) + HCl(g) → Cl(surface) + H₂O(g)", "mean_from_the_starting_surface": {"r²SCAN+rVV10": -0.03, "RPBE": 0.04, "rev-vdW-DF2": -0.02, "HSE06": -0.03}, "methods_on_its_sign": "too near zero to tell", "mean_from_4_to_6_in_the_cell": {"r²SCAN+rVV10": 0.12, "RPBE": 0.18, "rev-vdW-DF2": 0.11, "HSE06": 0.11}}, {"reaction": "OH(surface) + 1/2 Cl₂(g) → Cl(surface) + 1/2 O₂(g) + 1/2 H₂(g)", "mean_from_the_starting_surface": {"r²SCAN+rVV10": 1.49, "RPBE": 1.49, "rev-vdW-DF2": 1.54, "HSE06": 1.61}, "methods_on_its_sign": "they agree"}], "taking_off_an_atom": {"about": "The energy to take one atom of the surface into the gas, alone or with ligands from within 5 Å. PET-MAD-S ranked up to 12 unlike atoms that have enough within that reach, mostly with only their own and the nearest others, and DFT relaxed what the easiest of those left behind. That had no further search, so each value is an upper bound on its reaction's energy in this cell. A lone atom was taken from a modified site. Bonds and moves are net changes, since a like atom can drop into the hole. Only these products were tried.", "from_this_surface": [{"leaves_as": "AlCl₃(g)", "its_unpaired_electrons_in_r²SCAN+rVV10": 0, "energy_eV": {"r²SCAN+rVV10": 6.46, "RPBE": 4.22, "rev-vdW-DF2": 6.0, "HSE06": 5.6}, "methods_on_the_sign": "they agree", "bonds_cut": {"Al–N": 3, "Al–Cl": 2}, "net_bonds_gained_by_the_rest": {"Al–N": 1}, "its_ligands": "It had 1 of its 3 ligands, and took 2 from other atoms.", "atoms_tried": 2, "largest_move_of_the_rest_Å": 0.68}]}, "the_modified_layer": {"about": "All in r²SCAN+rVV10, as means over each group. For the surface's own atoms, two numbers are the values before and after the modification. Bonds are judged by distance. A back bond joins two of the starting surface's atoms, other than H and terminal groups, and counts as broken once it's 25% longer or another atom has gone into it. ICOHP (more negative for a stronger covalent bond, and not a bond energy) and the bond order ICOBI come from our DFT code's own, still provisional projection, and compare only between bonds of the same elements. Bader's charges are left out where their basins are in doubt. Löwdin's depend on the projection, and show only trends.", "added_atoms": [{"atoms": "6 Cl, bonded to 1 Al", "height_over_those_Å": 2.03, "Bader_charge_e": -0.82, "Löwdin_charge_e": -0.28, "Cl–Al": {"length_Å": 2.115, "ICOHP_eV": -7.44, "ICOBI": 0.86}}], "lowest_and_highest_added_atom_over_the_starting_top_Å": [-0.12, -0.12], "mean_distance_to_the_nearest_like_added_atom_Å": {"Cl": 3.1}, "the_surface's_atoms": [{"atoms": "6 Al, bonded to 1 Cl of the added atoms", "rise_Å": 0.0, "Bader_charge_e": [2.52, 2.5], "change_of_Löwdin_charge_e": -0.16, "back_bonds_an_atom": {"before": 3.0, "kept": 3.0}, "kept_back_bonds": {"to": "N", "length_Å": [1.893, 1.891], "ICOHP_eV": [-5.43, -5.33], "ICOBI": [0.576, 0.578]}}], "broken_back_bonds_in_the_cell": 0}, "levels_eV": {"about": "The edges are the highest filled and lowest empty levels on the mesh, from the vacuum over the top face. The whole slab's are often states of its untreated back, so the upper half's take only levels with a third or more of their weight above about the starting slab's middle, and can jump by 1 eV or more as a level crosses that share. They are a thin slab's, which may be surface states, and aren't the bulk's ionisation energy or electron affinity.", "edges": {"r²SCAN+rVV10": {"before": {"whole_slab": [-6.93, -1.84], "upper_half": [-6.93, -1.84]}, "after": {"whole_slab": [-7.04, -3.34], "upper_half": [-7.04, -2.72]}}, "HSE06": {"before": {"whole_slab": [-7.52, -1.68], "upper_half": [-7.52, -1.68]}, "after": {"whole_slab": [-7.63, -3.18], "upper_half": [-7.63, -2.59]}}}, "rise_of_the_vacuum_level_over_the_held_atoms'_potential": {"r²SCAN+rVV10": 1.59, "RPBE": 1.52, "rev-vdW-DF2": 1.5, "HSE06": 1.59}}, "other_structures": {"others_that_r²SCAN+rVV10_relaxed_to_within_0.01_to_0.2_eV_a_cell": 0, "some_with_other_sites_or_bonds (which needn't be the next lowest)": [{"r²SCAN+rVV10_energy_above_this_one_eV_a_cell": 1.17, "added_atoms": "6 Cl bonded to 1 Al. Broken bonds of the surface's own: 2. New ones: 2."}]}, "structure": {"about": "Relaxed in r²SCAN+rVV10, in Cartesian Å, and without its 90 deepest atoms.", "cell": [[10.556, 0.0, 0.0], [-4.685, 8.773, 0.0], [0.0, 0.0, 33.0]], "added": ["Cl 0.87 8.26 15.21", "Cl 3.21 3.86 15.20", "Cl 0.48 2.39 15.20", "Cl 5.95 5.32 15.20", "Cl 8.30 0.93 15.20", "Cl -1.86 6.78 15.20"], "others": ["H 1.89 6.34 14.04", "H 6.97 3.42 14.04", "H 1.50 0.49 14.04", "H -0.85 4.88 14.04", "H 4.23 1.95 14.04", "H 4.63 7.80 14.04", "Al 8.02 1.45 13.17", "Al 0.60 8.76 13.17", "Al 2.94 4.37 13.17", "Al -2.14 7.29 13.17", "Al 0.21 2.91 13.17", "Al 5.68 5.83 13.17", "N 2.05 6.04 13.07", "N 7.14 3.11 13.07", "N 1.66 0.19 13.07", "N -0.68 4.57 13.07", "N 4.40 1.65 13.07", "N 4.79 7.50 13.07", "N 6.92 0.21 12.25", "N -0.50 7.52 12.25", "N 9.66 1.67 12.25", "N 1.84 3.14 12.25", "N 4.58 4.60 12.25", "N 7.32 6.06 12.25", "Al 0.39 5.87 12.24", "Al 8.20 4.40 12.24", "Al 3.12 7.33 12.23", "Al -0.01 0.02 12.23", "Al 5.47 2.94 12.23", "Al 2.73 1.48 12.23"]}, "run_times": ["r²SCAN+rVV10 relaxation of the starting surface in our DFT code, with other functionals' single points (132 atoms): 352 s on 16 vCPUs (AMD EPYC).", "r²SCAN+rVV10 relaxations of a gas in our DFT code, with other functionals' single points, 6 runs (2 to 4 atoms): 29 to 800 s each on 8 vCPUs (AMD EPYC).", "relaxations with the treatment undone, on the learned potential PET-MAD-S (1.6): 370 s on 16 vCPUs (Intel Xeon).", "HSE06 single points in our DFT code, from r²SCAN+rVV10's states, 2 runs (122 to 132 atoms): 659 to 1,986 s each on 32 vCPUs (AMD EPYC 9755, Intel Xeon).", "basin hopping on the learned potentials PET-MAD-XS and PET-MAD-S (1.6), 2 runs (126 atoms): 1,843 to 2,348 s each on 16 vCPUs (AMD EPYC, Intel Xeon).", "r²SCAN+rVV10 relaxations of a coverage's candidates in our DFT code, with other functionals' single points (126 atoms): 801 s on 16 vCPUs (Intel Xeon).", "relaxations with a learned potential, and not DFT, 3 runs (126 atoms): 1 s each on one shared H100.", "r²SCAN+rVV10 relaxations of the surfaces that products leave behind, in our DFT code, with other functionals' single points (122 atoms): 454 s on 16 vCPUs (AMD EPYC)."]}